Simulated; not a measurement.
{"formula": "Mg2RuIrP2", "space_group": "Ibam", "property": "optical response and colour of a metal", "method": {"name": "r²SCAN", "program": "dft", "known_error": "In our tests on 21 metals, its reflectance near 633 nm missed the measured one by 4 percentage points in the median, but by 19 to 28 in copper, TiN and AuAl₂, and in an earlier test by 38 in VN."}, "notes": ["The spectrum is that of independent particles, without local fields or spin–orbit coupling. The free electrons' damping isn't calculated, but taken as 0.1 eV. The transitions between bands are smeared by 0.1 eV, and their lifetimes, which would smooth peaks and dips, are left out.", "A reflectance is a flat surface's at normal incidence, and the colour is that of its mirror reflection in daylight. They and ε are means over polarisations. The film is free-standing and has that mean ε, and the sunlight is AM1.5G. The sphere is far smaller than the wavelength, and a value for a range is a mean over photon energy. The dip is the lowest clear local minimum from 390 to 750 nm, and its place is only rough.", "The lowest plasmon is taken as the first energy at which ε₁ rises through zero with an ε₂ under 2, or under 5 if that zero is sharp. The strongest peak of energy loss can lie far higher. Over 8 eV ε₁ often grazes zero, so the plasmon can be many eV wide, and another zero could have counted. Its energy hasn't been tested against measurement."], "values": {"unscreened_plasma_energy_of_free_electrons_eV": 3.11, "least_unscreened_plasma_energy_over_polarisations_eV": 2.56, "polarisation_of_plasmon_and_onset": "along a", "lowest_plasmon_eV": 20.77, "interband_onset_eV": null, "reflectance_percent": {"450 nm": 38, "550 nm": 33, "633 nm": 36, "650 nm": 38}, "permittivity_at_633_nm": {"ε1": 3.4, "ε2": 9.4}, "dip_in_reflectance": {"wavelength_nm": 570, "reflectance_percent": 32}, "interband_ε2": {"0.5 eV": 39, "0.75 eV": 15, "1 eV": 13, "1.25 eV": 18, "1.5 eV": 18, "2 eV": 8.9, "3 eV": 12, "5 eV": 8.1}, "colour_CIELAB": {"L*": 65, "a*": 2, "b*": -5, "C*": 6}, "sunlight_absorbed_by_an_opaque_piece_percent": 55, "daylight_through_a_10_nm_film_percent": 42, "width_of_hyperbolic_range_eV": 0.0, "absorption_of_a_small_sphere_in_water_um2_per_um3": {"400 to 700 nm": 13, "700 to 1350 nm": 7.5}, "mean_interband_ε2_from_800_to_2500_nm": 18}, "structure": {"cell": {"a": 5.654, "b": 11.795, "c": 5.648}, "sites": [["Mg", "8j", 0.2458, 0.3343, 0], ["Ru", "4a", 0, 0, 0.25], ["Ir", "4b", 0.5, 0, 0.25], ["P", "8j", 0.2386, 0.1142, 0]], "relaxed_in": "r²SCAN", "starting_structure": "a calculated one from the Alexandria database"}, "ground_state": {"method": "r²SCAN", "program": "dft", "energy_above_hull_meV_per_atom": 111, "magnetic_order": "none"}, "notes_on_the_results": {"notes": ["The free electrons' plasma energy is 3.11 eV (3.4 along a, 2.6 along b and 3.3 along c). The plasmon is given for light polarised along a, where the crystal conducts best. That polarisation's ε₁ first rises through zero at 0.83 eV, but with an ε₂ of 14 that is too damped to count as a plasmon. The lowest zero that is sharp, or has little loss, is the plasmon at 20.77 eV.", "Up to 8 eV, the mean ε₂ of the transitions between bands has local peaks of 19 at 1.4 eV, 13 at 3.6 eV and 9.8 at 5.3 eV. For light polarised along a, the ε₂ of the transitions between bands is already over 1 at 0.3 eV, the lowest energy that is looked at, so no onset is given. A clear window, in which it stays under 1 just above the plasmon, is looked for only where the plasmon lies under 5 eV.", "At 633 nm, by axis, ε is 3.9 + 13i along a, 0.88 + 5.7i along b and 5.4 + 9.9i along c. Depending on the polarisation, it reflects 42% along a, 30% along b and 36% along c, a contrast of 11 points by the unrounded values.", "Between 0.5 and 5 eV, a small sphere of it in water absorbs with its most prominent peak at 4.48 eV, where its cross-section for each volume is 42 μm² per μm³ and ε is −1.5 + 8.2i for the polarisation that absorbs most. The sphere's plasmon needs ε₁ near −3.5 and a small ε₂.", "From 5.38 eV to 6.63 eV, ε₁ is negative for one polarisation and positive for another, and that is the widest of several such stretches. But to count as hyperbolic it has to be larger in size than ε₂ in both, and no such range is 0.05 eV wide. Within that stretch it comes nearest at 6.16 eV, where ε is −2.0 + 6.3i along a, 3.8 + 10i along b and −1.3 + 6.8i along c."]}, "run_times": {"this_property": ["r²SCAN single point with independent-particle optics (12 atoms, 320 k-points, 160-point k-mesh for the optics, 141 bands, k·p interpolation between the k-points): 71 s on 4 vCPUs (AMD EPYC)."]}}